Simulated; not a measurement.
{"title": "Selective deposition: MoCl₅ [molybdenum pentachloride] on a layer of the inhibitor pyridine on bare Cu(111)", "layer": {"each_molecule_binds_by": "pyridine → C₅H₄N* + ½ H₂", "molecules_in_the_full_cell": 7, "molecules_per_nm2": 4.7, "note": "The layer is taken as given here, whether or not it would form and last at a process's temperature."}, "notation": "A star marks what is bound to the surface, and an inhibitor's group is written as its formula in square brackets.", "series": [{"series": "Selective deposition: MoCl₅ [molybdenum pentachloride] on a layer of pyridine on each surface", "what_changes": "the surface"}, {"series": "Selective deposition: each precursor on a layer of pyridine on bare Cu(111)", "what_changes": "the precursor"}, {"series": "Selective deposition: MoCl₅ [molybdenum pentachloride] on a layer of each inhibitor on bare Cu(111)", "what_changes": "the inhibitor"}], "method": {"slab": "The slab was cut from the bulk crystal, with 4 atomic layers. The lowest 2 are held at the bulk's places. Its pattern was then repeated in a wider cell. Learned potentials proposed the layer's packing. For this record DFT relaxed all but the 54 held atoms of the slab's 178 (Cu₁₀₈C₃₅H₂₈N₇), in a periodic cell of 13.08 by 13.08 Å at 120° (1.48 nm²) that is 27.5 Å high. Those atoms and that height are the full layer's.", "dft": "Plane-wave PAW DFT, with a cutoff of 510 eV (around which the plane waves fade out), a 2×2 mesh of k-points shifted from Γ by 0.5 and 0.5 of a step, Gaussian smearing of 0.2 eV and a dipole correction. Each gas is one molecule in a box, at the same cutoff. Structures were converged on r²SCAN+rVV10's own forces, to 0.05 eV/Å, or at worst 0.1, unless a doubt says otherwise, by our optimiser, in which a learned potential only chooses the next point. Each energy is then a single point with a search for lower electronic states, magnetic ones included. The values in optB88-vdW and rev-vdW-DF2 are such single points on r²SCAN+rVV10's structures, and not those methods' own minima or saddles.", "search": "The structures were proposed by the potential PET-MAD (PET-MAD-S 1.6, learned from r²SCAN without spin), with D3(BJ) added. For binding, the whole precursor was dropped on the layer from up to 30 starts, and the lowest were briefly annealed with the layer. A reaction's own start counts as bound too, unless the potential's way in to it has a hump that would hinder it. A lower start behind such a hump is noted, or listed as a reaction if it binds by over 1.8 eV. Each search's energies count from the lowest, in DFT, of a few forms of the layer alone, among them any lower one that it had itself made. These reactions were searched, unless a note says otherwise: the sort that is fastest on the clean face and up to two others, at the roomiest places that the layer leaves, and the likeliest of a few sorts of attack on the inhibitor. For each, the precursor was lowered into the layer from up to 30 starts, held with its bonds half made, and annealed. The lowest structures were climbed to saddles, or scanned along those bonds. Where the top was low, the precursor was also drawn back out by stages, to look for a higher point on its way in. DFT then converged the best path's top and its products, but didn't follow the path between them. A saddle has a negative curvature in DFT along the reacting bonds, and may have soft unstable motions besides. Where none was reached, the top is a structure that springs held, without the springs' energy, which can lie above or below the true saddle. Where the way in has a top too, the values are for the one whose free energy at 500 K is estimated to be higher, and each rate takes whichever is higher by its own method and temperature. A second learned potential also annealed some of the best structures, and its structure is used where DFT found that clearly lower. A lower pose or path, or another reaction altogether, may exist.", "warnings": "The optimiser's points go through the program's interface for dynamics, which can warn of a trajectory's energy whenever the search jumps to an unrelated structure. A real change of electronic state at a given structure shows against its single point, and is then listed as a doubt.", "states": "All of these are r²SCAN+rVV10's, unless a key names another method. An atom's number is its place in the cell, and a bonded neighbour is any atom within about 1.3 times the sum of the covalent radii, which at a saddle can be a mere contact. Energies count from the surface before the step, with any arriving gas far away. Atoms' moments are Hirshfeld's. The dipole is the whole cell's, and is positive where its positive end is on top. The room above a site is the mean distance to the inhibitors' nearest heavy atom from points 1.5, 3 and 4.5 Å above it, each counted up to 6 Å. Positions are those of the precursor and the atoms that hold it, with the vacuum along +z.", "rates": "Rates are by transition-state theory, from each named method's energies on r²SCAN+rVV10's structures, with a value for each temperature. The spread is the range of the methods' logarithms. rev-vdW-DF2 and optB88-vdW are close kin, so their agreement shows little. Gases are ideal, with their translation, rigid rotation, symmetry number and spin. Vibrations from the clean face are r²SCAN+rVV10's harmonic ones for the same sort of state without the inhibitor, so they leave out any entropy that crowding takes. Estimated vibrations come from a rule of ours, which turns a gas's rigid motions into soft vibrations and is fitted to calculated ones, so their prefactors are only typical ones. On 919 calculated states, most of them outside that fit, it misses the free energy's thermal part by 12% on average (about 13-fold in a rate at 280 °C), and by far more with bulky ligands, so it's shifted to match a like calculated state where there is one. Every site is taken to cover 0.2 nm², to match the calculated one, to ignore its neighbours and to trap each molecule that strikes it while it's empty. Desorption follows from that by detailed balance. “At once” marks a constant over kT/h, about 10¹³ s⁻¹, where this theory fails and no spread is given. A reaction's rate is how fast an unreacted site is converted for good, if that were its only reaction. A product can fall back until its by-product leaves, or until a further step uses it up, which is assumed to take a second. Only the time that a site spends unreacted is counted, so a rate can exceed that step's. The rate includes the wait for a molecule, so it can't exceed the collisions, and methods that all reach that limit may still differ on the barrier. Tunnelling, other conformers and a weakly bound molecule's free gliding are left out, so the spread isn't the whole error. These are single steps on an ideal face, and not rates of growth."}, "known_errors": ["This method's transition states missed our check against measurements: r²SCAN+rVV10 put 18 of 19, mostly of small molecules on silicon and metals, lower against the gas than experiments do, and was off by 0.38 eV on average (76% of their mean size, or 3.7 decades in a rate at 250 °C), and rev-vdW-DF2 by 0.30 eV (59%). A second check judged r²SCAN+rVV10's mean errors by pass marks that we fixed beforehand. Its measurements are mostly of small molecules, and its desorptions mostly of weakly bound ones, near 200 K. The 55 free-energy barriers to desorption from metals were 22% off, mostly too high, which passes, but is no better than guessing one value for all (rev-vdW-DF2 was 30% off, mostly too low, and misses). Without Au and Ag r²SCAN+rVV10's error is 32%, which would miss. The 31 on bare oxides and graphite were 18% off, which passes (rev-vdW-DF2 was 29% off, and misses). The 20 prefactors of desorption were 1.5 decades off, mostly too high, which only just passes, but is no better than guessing one value for all. The 16 free-energy barriers to a first reaction on metals were 26% off, mostly too low, which misses (rev-vdW-DF2 was 26% off, mostly too low, and misses). The 14 free-energy barriers to a layer's decomposition on metals were 51% off, mostly too high, which misses, and is no better than guessing one value for all (rev-vdW-DF2 was 50% off, and misses). The worst was four times too high, in a perfect layer that left its fragments no free site, and 3 more layers gave no value. The 10 chances that a precursor reacts at a collision were 4.2 decades off, too high in 8, which misses, and is no better than guessing one value for all (rev-vdW-DF2 was 4.0 decades off, too high in 8, and misses). About half of those references are our estimates from the dose that saturates a face, whereas the calculation is for its best site. The 12 chances that H₂ or CH₄ reacts at a collision with a metal were 1.6 decades off, too high in 12, which passes (rev-vdW-DF2 was 1.0 decades off, too high in 10, and passes). The 43 full layers' densities were 27% off, which misses. On metals the outcome was right for 42 of 43 molecules that react on heating, and 18 of 27 that leave whole, which misses. Another 5 of its slowest cases hadn't ended. No rate was checked for a precursor of Mo, Ru or Hf, on a native oxide, or for any precursor on a layer.", "The layer is one packing in a small periodic cell, on an ideal slab, and a missing molecule repeats in every cell. A real layer has a range of gaps, and boundaries and dirt, and can spread aside to make room. A co-reactant can also change it, as by hydrolysing a silane's remaining ligands. So these numbers don't say whether a real film grows. No barrier in a layer has been checked against a measurement.", "Forty cases on layers were searched again, from another seed and with twice the effort. In r²SCAN+rVV10, 76 bound states moved by 0.06 eV on average (5% of the binding), and three were lower by 0.2 to 0.9 eV. 126 reactions' tops moved by 0.15 eV (13% of their mean distance from the gas's level): 12 were lower by 0.2 to 1.3 eV, and 14 higher by 0.2 to 1.0. So the fastest rate at 250 °C moved over a hundredfold on 17 of 75 faces. Both searches share their potentials and their rules for sites, and can miss the same path.", "Outside the rates, energies are electronic ones, extrapolated to no smearing, with no zero-point, thermal or entropy terms and no spin–orbit coupling. They hold for this slab and coverage, and the slab's size wasn't varied for this case.", "These are calculated steps on ideal slabs, and no forecast of whether or where a film grows, even where the methods agree. A rule that we built on such steps called 22 of 50 published cases of selective deposition rightly (44%), where always saying “no selectivity” gets 25."], "on_the_full_layer": {"the_layer_alone": {"room_above_the_roomiest_site_Å": 2.6, "work_function_eV": 2.27, "dipole_e_Å": 2.18}, "binding": {"doubts": ["Some of these results are doubtful; see the notes after them."], "value": {"quantity": "adsorption energy of the whole precursor, which is negative where it binds", "eV": {"r²SCAN+rVV10": -2.52, "optB88-vdW": -2.28, "rev-vdW-DF2": -2.05}, "agreement": "The slab's 3 methods with dispersion agree on the sign, and span 0.47 eV, or 19% of r²SCAN+rVV10's value."}, "held_by": "the charge that it has traded with the surface, with no bond or hydrogen bond, going by distances", "shortest_distances_Å": {"its Cl to an inhibitor's H": 2.52}, "height_of_its_Mo_above_the_undisturbed_layer's_highest_heavy_atom_Å": 3.3, "bader_charge_of_the_bound_molecule_e": -0.9, "notes_on_the_results": {"doubts": ["The bound precursor is partly or wholly an ion, with no bond to the face or the layer. Such ions repel, so this binding holds only for about one to a cell, and doesn't show that they would fill the sites. No hybrid checked that transfer of charge, which semilocal functionals tend to overstate."]}}, "reactions": [{"sort": "scission of its Mo–Cl bond", "equation": "MoCl₅ → MoCl₄* + Cl*"}, {"sort": "an attack at the N that anchors the inhibitor, with a ligand going to the face's Cu", "equation": "[C₅H₄N]* + MoCl₅ → Cl* + [C₅H₄N]MoCl₄*", "outcome": "Its products didn't keep their bonds as DFT relaxed them."}], "note_on_the_rates": "They have each molecule wait as the bound ion, whose coverage isn't known. For the gas meeting an empty site, which is an upper limit, the fastest has a log10 rate of 3.9 per site per second at 250 °C in r²SCAN+rVV10.", "rates": {"celsius": [250, 400, 550], "gas_pressure_Pa": 10, "log10_collisions_with_a_site_per_second": [4.1, 4.1, 4.0], "the_whole_molecule": {"vibrations": "estimated", "entropy_of_adsorption_J_per_mol_K_at_400_C_and_1_bar": -172, "desorption": {"log10_prefactor_per_second_at_400_C": 16.8, "arrhenius_activation_energy_eV_at_400_C": {"r²SCAN+rVV10": 2.37, "rev-vdW-DF2": 1.9, "optB88-vdW": 2.14}, "log10_rate_constant_per_second": {"r²SCAN+rVV10": [-6.0, -0.9, 2.3], "rev-vdW-DF2": [-1.5, 2.6, 5.2], "optB88-vdW": [-3.8, 0.9, 3.8], "spread": [4.5, 3.5, 2.9]}}, "log10_share_of_sites_taken_if_it_did_not_react": {"r²SCAN+rVV10": [0.0, 0.0, 0.0], "rev-vdW-DF2": [0.0, 0.0, -1.2], "optB88-vdW": [0.0, 0.0, -0.2], "spread": [0.0, 0.0, 1.2]}}, "reactions": [{"equation": "MoCl₅ → MoCl₄* + Cl*"}]}}, "on_the_layer_with_one_molecule_missing": {"the_layer_alone": {"room_above_the_roomiest_site_Å": 2.9, "work_function_eV": 2.38, "dipole_e_Å": 2.1}, "binding": {"value": {"quantity": "adsorption energy of the whole precursor, which is negative where it binds", "eV": {"r²SCAN+rVV10": -3.61, "optB88-vdW": -2.91, "rev-vdW-DF2": -2.61}, "agreement": "The slab's 3 methods with dispersion agree on the sign, and span 1.00 eV, or 28% of r²SCAN+rVV10's value."}, "held_by": "bonding of its Cl to the face's Cu and bonding of its Mo to an inhibitor's C", "shortest_distances_Å": {"its Mo to an inhibitor's C": 2.66, "its Cl to the face's Cu": 2.36}, "height_of_its_Mo_above_the_undisturbed_layer's_highest_heavy_atom_Å": -0.1, "bader_charge_of_the_bound_molecule_e": -1.45}, "reactions": [{"sort": "scission of its Mo–Cl bond", "equation": "MoCl₅ → MoCl₄* + Cl*", "outcome": "Its products didn't keep their bonds as DFT relaxed them."}], "not_searched": ["No further reaction was searched, since in the learned potential the precursor reacts freely with the face itself."], "note_on_the_rates": "The bound precursor hardly leaves at these temperatures, so its metal is taken up however slowly it then reacts.", "rates": {"celsius": [250, 400, 550], "gas_pressure_Pa": 10, "log10_collisions_with_a_site_per_second": [4.1, 4.1, 4.0], "the_whole_molecule": {"vibrations": "estimated", "entropy_of_adsorption_J_per_mol_K_at_400_C_and_1_bar": -188, "desorption": {"log10_prefactor_per_second_at_400_C": 17.7, "arrhenius_activation_energy_eV_at_400_C": {"r²SCAN+rVV10": 3.53, "rev-vdW-DF2": 2.53, "optB88-vdW": 2.83}, "log10_rate_constant_per_second": {"r²SCAN+rVV10": [-16.4, -8.8, -3.9], "rev-vdW-DF2": [-6.7, -1.2, 2.2], "optB88-vdW": [-9.6, -3.5, 0.4], "spread": [9.7, 7.6, 6.1]}}, "log10_share_of_sites_taken_if_it_did_not_react": {"r²SCAN+rVV10": [0.0, 0.0, 0.0], "rev-vdW-DF2": [0.0, 0.0, 0.0], "optB88-vdW": [0.0, 0.0, 0.0], "spread": [0.0, 0.0, 0.0]}}}, "notes_on_the_results": {"doubts": ["No reaction with lasting products was found, which doesn't show that there is none."]}}, "run_times": ["annealing of the layer with the learned potential PET-MAD and D3(BJ), 2 runs (168 to 178 atoms): 365 to 530 s each on 16 vCPUs (AMD EPYC, Intel Xeon).", "search for the precursor's poses on the layer with the learned potential PET-MAD and D3(BJ), 2 runs (174 to 184 atoms): 450 to 908 s each on 16 vCPUs (AMD EPYC, Intel Xeon).", "search for the precursor's reaction in the layer with the learned potential PET-MAD and D3(BJ), 3 runs (174 to 184 atoms): 2,431 to 3,429 s each on 16 vCPUs (AMD EPYC, Intel Xeon).", "r²SCAN+rVV10 relaxation of a molecule in the DFT code, with the learned potential PET-MAD choosing the steps (6 atoms): 102 s on 8 vCPUs (AMD EPYC).", "r²SCAN+rVV10 single point of a molecule in the DFT code, with a search for lower electronic states (6 atoms): 49 s on 8 vCPUs (AMD EPYC).", "r²SCAN+rVV10 relaxation, with the learned potential PET-MAD choosing the steps, 6 runs (174 to 184 atoms): 882 to 3,083 s each on 32 vCPUs (AMD EPYC, Intel Xeon).", "anneals by molecular dynamics, and relaxations with a learned potential, and not DFT, 8 runs (174 to 184 atoms): 65 to 189 s each on one shared H100.", "r²SCAN+rVV10 single point, with a search for lower electronic states, 9 runs (174 to 184 atoms): 441 to 1,875 s each on 32 vCPUs (AMD EPYC, Intel Xeon).", "r²SCAN+rVV10 relaxation, with the learned potential PET-MAD choosing the steps, 3 runs (168 to 178 atoms): 97 to 1,021 s each on 16 vCPUs (AMD EPYC, Intel Xeon).", "r²SCAN+rVV10 single point, with a search for lower electronic states, 2 runs (168 to 178 atoms): 1,089 to 4,394 s each on 16 vCPUs (AMD EPYC, Intel Xeon).", "r²SCAN+rVV10 search for a saddle in the DFT code, with the learned potential PET-MAD choosing the steps, 5 runs (174 to 184 atoms): 1,685 to 13,051 s each on 32 vCPUs (AMD EPYC, Intel Xeon).", "r²SCAN+rVV10 held relaxation, with the learned potential PET-MAD choosing the steps (184 atoms): 3,031 s on 32 vCPUs (Intel Xeon).", "rev-vdW-DF2 single point, with a search for lower electronic states, 2 runs (168 to 178 atoms): 544 to 568 s each on 16 vCPUs (AMD EPYC).", "optB88-vdW single point, with a search for lower electronic states, 2 runs (168 to 178 atoms): 528 to 1,105 s each on 16 vCPUs (AMD EPYC, Intel Xeon).", "rev-vdW-DF2 single point of a molecule in the DFT code, with a search for lower electronic states (6 atoms): 35 s on 8 vCPUs (AMD EPYC).", "optB88-vdW single point of a molecule in the DFT code, with a search for lower electronic states (6 atoms): 52 s on 8 vCPUs (AMD EPYC).", "rev-vdW-DF2 single point, with a search for lower electronic states, 9 runs (174 to 184 atoms): 319 to 944 s each on 32 vCPUs (AMD EPYC, Intel Xeon).", "optB88-vdW single point, with a search for lower electronic states, 9 runs (174 to 184 atoms): 337 to 1,152 s each on 32 vCPUs (AMD EPYC, Intel Xeon)."]}